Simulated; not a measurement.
{"formula": "Pd4Pt4Ga", "space_group": "I4/mmm", "property": "plasma frequency and Fermi velocity", "method": {"name": "r²SCAN", "program": "The DFT code and BoltzTraP2 26.3.1", "known_error": "In our tests on 28 metals, its plasma frequencies missed the measured ones by 13% in the median and were mostly too high, most of all in the magnets Fe and FeSn, at 1.7 and 2.6 times the measured."}, "notes": ["BoltzTraP2 interpolated the bands from 997 irreducible k-points. The sums over the Fermi surface are at 300 K, without spin–orbit coupling. The plasma frequency is Drude's, unscreened. All electrons are taken to have one mean free path λ, which isn't calculated. Correlations that make electrons heavier are left out."], "values": {"plasma_frequency_eV": 5.69, "rms_fermi_velocity_1e5_m_per_s": 4.06, "resistivity_times_mean_free_path_1e-16_ohm_m2": 7.27, "lowest_plasma_frequency_eV": 5.43, "highest_plasma_frequency_eV": 6.17, "resistivity_times_mean_free_path_along_best_axis_1e-16_ohm_m2": 6.43, "resistivity_times_mean_free_path_along_worst_axis_1e-16_ohm_m2": 7.78}, "structure": {"cell": {"a": 8.298, "c": 3.892}, "sites": [["Pd", "8h", 0.3365, 0.3365, 0], ["Pt", "8i", 0.3311, 0, 0], ["Ga", "2a", 0, 0, 0]], "relaxed_in": "r²SCAN", "starting_structure": "a calculated one from the Alexandria database"}, "ground_state": {"method": "r²SCAN", "program": "dft", "energy_above_hull_meV_per_atom": 2, "magnetic_order": "none"}, "notes_on_the_results": {"notes": ["The plasma frequency is 5.43 eV in the ab plane and 6.17 along c, with a root mean square of 5.69. On their own k-mesh, these sums have 1.12 states per eV and atom at the Fermi level.", "The resistivity times λ is 7.78 × 10⁻¹⁶ Ω m² in the ab plane and 6.43 along c, with a harmonic mean of 7.27."]}, "run_times": {"this_property": ["r²SCAN single point with band energies, 2 runs (9 atoms, 320 k-points): 21 s (bands at 78 k-points) and 28 s (bands at 159 k-points) on 4 vCPUs (AMD EPYC).", "r²SCAN single point with band energies, 5 runs (9 atoms, 320 k-points): from 13 s (bands at 357 k-points) to 23 s (bands at 997 k-points) on 16 vCPUs (AMD EPYC), summing to 88 s.", "BoltzTraP2, band interpolation and Boltzmann transport, 4 runs (9 atoms, 8 bands): from 16 s (159 irreducible k-points) to 24 s (997 irreducible k-points) on 4 vCPUs (AMD EPYC), summing to 76 s.", "Together these used 32 vCPU-minutes."]}}